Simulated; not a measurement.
{"formula": "NH6PO4", "space_group": "I-42d", "property": "second-order optical susceptibility", "method": {"name": "r²SCAN perturbation theory to third order, for the electrons at low frequency with the ions held", "program": "The DFT code, with our own scripts for the figures over directions", "known_error": "In our tests on 17 crystals with gaps over 1.5 eV in r²SCAN, a main entry was typically 15% from the one measured with infrared light and at worst 3 times it, in NaNO₂, and small entries were far rougher."}, "notes": ["The response has local fields but no excitons, and keeps r²SCAN's own gap, which is about 6.2 eV on its k-mesh, though a mesh can miss the band edges.", "d is half of χ⁽²⁾, in Voigt's notation with x, y and z along a, b and c. Symmetry, and Kleinman's at low frequency, gives the entries that aren't listed, and all change sign in the inverted crystal.", "A powder's d is Kurtz and Perry's root mean square over orientations, which ignores phase matching. The largest d is a size, without its sign.", "Miller's ratio is the powder's d over the cube of the mean linear susceptibility.", "The groups that contain hydrogen are held in one orientation here. In a real crystal such groups often turn or are disordered, which can average their share of the effect away.", "A direction in square brackets is a lattice vector's.", "The remaining notes are on the crystal's structure and ground state.", "The gap in r²SCAN is typically 20 to 30% too narrow, by our tests."], "caution": "Some of these results are doubtful; see the notes after them.", "structure": {"cell": {"a": 7.371, "c": 7.633}, "sites": [["N", "4a", 0, 0, 0], ["H", "8d", 0.3551, 0.25, 0.125], ["H", "16e", -0.1136, 0.5185, 0.1736], ["P", "4b", 0, 0, 0.5], ["O", "16e", 0.0881, 0.6493, 0.8632]], "relaxed_in": "r²SCAN", "starting_structure": "a calculated one from the Materials Project"}, "values": {"powder_d_pm_per_V": 0.53, "largest_d_with_pump_and_harmonic_polarised_alike_pm_per_V": 0.72, "light_polarised_for_that_d": "along [111]", "d_pm_per_V": {"d14": 0.62}, "refractive_indices_for_light_polarised": {"across c": 1.546, "along c": 1.475}, "miller_ratio_pm_per_V": 0.229}, "measured": ["Measured: refractive index 1.5084 (at 1014 nm, in the basal plane, 293 K).", "Measured: refractive index 1.4808 (at 546 nm, along c).", "Measured: refractive index 1.53 (single crystal, at 500 nm, in the basal plane).", "Measured: refractive index 1.4793 (single crystal, at 579.065 nm, along c, 298 K, relative to air).", "Measured: refractive index 1.52 (ADP, single crystal, at 630 nm, in the basal plane).", "Measured: refractive index 1.47 (along c, n_infinity, electronic long-wavelength limit)."], "ground_state": {"method": "r²SCAN", "program": "dft", "energy_above_hull_meV_per_atom": 6, "magnetic_order": "none"}, "notes_on_the_results": {"notes": ["A vibration at Γ is imaginary, at 744i cm⁻¹, so in r²SCAN the crystal would distort, unless zero-point motion or heat holds it. The values are for the structure as it stands.", "The remaining notes are on the crystal's structure and ground state.", "The crystal lies 6 meV per atom above another structure of this formula, one from the Materials Project in space group Fdd2, made of separate H₂PO₄ and NH₄ groups."]}, "run_times": {"this_property": ["r²SCAN DFPT Raman tensors and χ⁽²⁾ with their ground state (24 atoms, 3×3×3 k-mesh, further k-points of its own for the field's response): 76 s on 16 vCPUs (Intel Xeon)."]}}